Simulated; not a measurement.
{"formula": "Nb3InSn", "space_group": "P2_1/m", "property": "electric field gradients and quadrupole couplings", "method": {"name": "r²SCAN", "program": "dft", "known_error": "In our tests on 74 crystals, 83 quadrupole couplings of various elements lay typically 10% from the measured ones, and within 25% four times in five, though small ones can be far off."}, "notes": ["The gradients are for atoms at rest. Vzz is the tensor's principal value of largest size. A coupling is the size of eQVzz/h, for the isotope's tabulated quadrupole moment Q (Stone, IAEA, INDC(NDS)-0833, 2021). A site's number counts its element's sites in the structure's order.", "Spin–orbit coupling is left out, which can move the gradients at and beside In and Sn. In our tests it moved some heavy elements' by next to nothing, and Bi's in Bi₂Se₃ by over half."], "caution": "Some of these results are doubtful; see the notes after them.", "structure": {"cell": {"a": 7.164, "b": 3.651, "c": 7.419, "beta": 93.9}, "sites": [["Nb", "2e", 0.0298, 0.25, 0.1503], ["Nb", "2e", 0.254, 0.25, 0.7538], ["Nb", "2e", 0.4673, 0.25, 0.3499], ["In", "2e", 0.8431, 0.25, 0.5504], ["Sn", "2e", 0.6674, 0.25, 0.9396]], "relaxed_in": "r²SCAN", "starting_structure": "a calculated one from the Alexandria database"}, "values": {"sites": {"Nb1": {"Vzz_1e21_V_per_m2": 1.63, "asymmetry": 0.48, "isotope": "93Nb", "quadrupole_coupling_size_MHz": 12.6, "highest_NQR_line_MHz": 2.06}, "Nb2": {"Vzz_1e21_V_per_m2": 9.72, "asymmetry": 0.64, "isotope": "93Nb", "quadrupole_coupling_size_MHz": 75.2, "highest_NQR_line_MHz": 12.1}, "Nb3": {"Vzz_1e21_V_per_m2": -3.61, "asymmetry": 0.88, "isotope": "93Nb", "quadrupole_coupling_size_MHz": 28.0, "highest_NQR_line_MHz": 4.35}, "In": {"Vzz_1e21_V_per_m2": -11.2, "asymmetry": 0.38, "Vzz_axis": "at 44° to its shortest bond (to Nb)", "isotope": "115In", "quadrupole_coupling_size_MHz": 209, "highest_NQR_line_MHz": 34.4}, "Sn": {"Vzz_1e21_V_per_m2": -12.7, "asymmetry": 0.94}}}, "ground_state": {"method": "r²SCAN", "program": "dft", "energy_above_hull_meV_per_atom": 70, "magnetic_order": "none"}, "notes_on_the_results": {"notes": ["By Löwdin's projections, In's p orbital along the axis of Vzz holds 0.88 electrons, and the two across it 0.72 each on average. These counts move charge from anions to cations, so they compare only between sites with like neighbours, and to about 0.03 electron. In our tests an imbalance of under 0.2 electron followed the gradient poorly.", "At Nb1, Nb2, Nb3 and Sn, a coarser mesh of k-points may change the gradient by up to a quarter, or by 0.04 × 10²¹ V/m² where it is small.", "Where the asymmetry is near 1, Vzz's sign and axis say little."]}, "run_times": {"this_property": ["r²SCAN single point with electric field gradients, 2 runs (10 atoms): 18 s (980 k-points) and 39 s (1,980 k-points) on 16 vCPUs (AMD EPYC).", "r²SCAN single point (10 atoms, 450 k-points): 16 s on 16 vCPUs (AMD EPYC).", "Together these used 19 vCPU-minutes."]}}